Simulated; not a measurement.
{"property": "hyperfine couplings of a paramagnetic defect, as ESR and ENDOR would see them", "host": "wurtzite GaN", "formula": "GaN", "defect": "In on a site of Ga next to a vacancy of N", "symbol": "In_Ga–v_N", "charge": 2, "spin_S": "1/2", "method": "Every coupling is calculated by DFT, and not measured, in the plane-wave PAW program VASP 6.6.1 (a patched build), with the tensors as in Szász, Hornos, Marsman and Gali (Phys. Rev. B 88, 075202). Each is under its method's name: the screened hybrid HSE06; DD-PBE0, an unscreened hybrid with a share of 1/ε∞ = 0.184 of exact exchange (with ε∞ from r²SCAN in our DFT code); the meta-GGA r²SCAN; or the GGA PBEsol. With less exact exchange a trapped carrier tends to spread further. The cell has 156 sites, on r²SCAN's lattice from our DFT code, with the Γ point alone, a cutoff of 405 eV and the PAW files Ga_d_GW, In_d and N. The starting structure and the spin came from an earlier search over sites, shapes and spins, in r²SCAN and HSE06 in our DFT code. HSE06 relaxed it at that spin, aiming at forces under 0.05 eV/Å. Each method was then made self-consistent at that one structure and spin, from HSE06's orbitals. To show the one k-point's error, which is probably smaller in the hybrids, PBEsol was also run on a 2×2×2 Monkhorst–Pack mesh. The contact term includes VASP's perturbative term for the core's polarisation at N, which VASP finds with a GGA's potential in every method. It leaves out the frozen core's polarisation at Ga and In. The calculation is scalar-relativistic, with no spin–orbit coupling, and so has no g shift and no orbital term. It has no vibrations either. Nuclear spins, moments and abundances are from EasySpin's table, after Stone (IAEA INDC(NDS)-0658 and 0650).", "lab_check": "For nuclei other than transition-metal guests' own, the method passed its check against 73 measured couplings of 45 centres: HSE06's median error in a coupling's size was 7%, with 65 within 30%. DD-PBE0's was 7%, r²SCAN's 10% and PBEsol's 19%. HSE06's median error in 16 measured quadrupole couplings' sizes was 8%, and 58 of 71 centres had the point group of their source's model. Signs weren't checked, and many of the measured values were read from abstracts or from others' tables. Another 8 measured centres have no finished calculation.", "known_error": "In tests in HSE06 on a few centres, the largest coupling of the atom with the most spin changed by up to 7% in a cell twice as large (5 centres, in SiC, AlN, Si₃N₄ and HfO₂), by up to 3% with a higher cutoff and finer grids (9 centres), and by under 1% when relaxed further (10). In the first two of those tests, weaker couplings changed by up to 11% and 6%. All of those were at the Γ point. For five more centres in smaller cells of InGaZnO₄, In₂O₃ and ZnO, three of them at a mean-value point, the higher cutoff and finer grids changed none by over 4%. In narrower gaps the spin reaches further, and the errors are larger: for Se⁺ in Si, in PBEsol, 512 sites on a mesh changed the nearest Si's coupling by about 20%, and a weaker one by over a factor of two. Each PAW file was tested on a few small radicals or free ions, against all-electron X2C in PySCF in the same functional, with the coupling's operator by our own code. Each isotope below has VASP's error in a for the worst test with s-like spin, and for the worst with pure p or d spin, whose a comes from polarisation alone, where there was such a test. Those errors are percentages of the all-electron HSE06 value, and a positive one lies on the side away from zero. With p or d spin, much of r²SCAN's and PBEsol's difference from HSE06 in a is this error in the core's treatment, so b and the atoms' spins compare the functionals more fairly. The field gradients weren't tested in that way. Quadrupole couplings of B, Zn, Ga, Ge and In may be somewhat off. Searching 61 defects again, with three times the random moves, found a lower state at 7 of their 183 stable charges (4%).", "definitions": "Couplings are for H = S·A·I, with the state's whole spin S, and include the sign of the isotope's magnetic moment. The isotropic part a is the contact term. The axial part b is half of the dipolar principal value of largest size, so an axial tensor has a + 2b along its axis and a − b across it. At g = 2, 28.0 MHz splits a line by 1 mT. Vzz is the electric field gradient's principal value of largest size, and η is |Vxx − Vyy|/|Vzz|. In the methods other than HSE06, b and Vzz are from the principal values whose axes lie nearest to HSE06's. An atom's spin is the net spin, in electrons, of all the space that is nearer to it than to any other atom, so a vacancy's is shared among its neighbours. The parts by angular momentum are those within its PAW sphere, which misses much of a diffuse orbital and can take in some of a neighbour's. Places are in Å from the defect's middle. They and the axes are in the Cartesian frame of the primitive cell below. A small v is a vacancy.", "structure_in_HSE06": {"in_words": "One In lies on a 4-fold site of Ga, with 3 N at 2.10 to 2.11 Å. A 4-fold site of N is empty, 1.84 Å from the In.", "atoms_as_element_x_y_z_spin": ["In 0.00 -0.87 0.30 0.25", "N -1.70 -1.91 -0.35 0.04", "N 1.70 -1.91 -0.35 0.04", "N 0.00 -0.94 2.40 0.05", "Ga 1.81 1.91 0.44 0.12", "Ga -1.81 1.91 0.43 0.12", "Ga 0.00 0.86 -2.60 0.08"]}, "spin_on_all_atoms_by_element": {"HSE06": {"Ga": 0.36, "In": 0.25, "N": 0.39}, "DD-PBE0": {"Ga": 0.36, "In": 0.24, "N": 0.4}, "r²SCAN": {"Ga": 0.34, "In": 0.23, "N": 0.42}, "PBEsol": {"Ga": 0.36, "In": 0.21, "N": 0.42}, "PBEsol on the mesh": {"Ga": 0.33, "In": 0.21, "N": 0.46}}, "isotopes": {"¹¹⁵In": {"I": "9/2", "γ/2π_MHz/T": 9.386, "Q_barn": 0.77, "natural_abundance_percent": 95.71, "tests_on_radicals": {"with s-like spin": {"all_electron_a_in_HSE06_MHz": 3007, "VASP's_error_percent": {"HSE06": -3, "r²SCAN": 0, "PBEsol": 1}}, "with pure p spin": {"all_electron_a_in_HSE06_MHz": -489, "VASP's_error_percent": {"HSE06": -3, "r²SCAN": 2, "PBEsol": -2}}, "VASP's_error_in_b_in_HSE06_percent": 0}}, "⁶⁹Ga": {"I": "3/2", "γ/2π_MHz/T": 10.248, "Q_barn": 0.171, "natural_abundance_percent": 60.108, "tests_on_radicals": {"with s-like spin": {"all_electron_a_in_HSE06_MHz": 1783, "VASP's_error_percent": {"HSE06": -1, "r²SCAN": -3, "PBEsol": 0}}, "with pure p spin": {"all_electron_a_in_HSE06_MHz": -310, "VASP's_error_percent": {"HSE06": 22, "r²SCAN": 31, "PBEsol": 5}}, "VASP's_error_in_b_in_HSE06_percent": -2}}, "¹⁴N": {"I": "1", "γ/2π_MHz/T": 3.078, "Q_barn": 0.02044, "natural_abundance_percent": 99.632, "tests_on_radicals": {"with s-like spin": {"all_electron_a_in_HSE06_MHz": 127, "VASP's_error_percent": {"HSE06": 2, "r²SCAN": 13, "PBEsol": 5}}, "with pure p spin": {"all_electron_a_in_HSE06_MHz": 26.2, "VASP's_error_percent": {"HSE06": 6, "r²SCAN": 67, "PBEsol": 22}}, "VASP's_error_in_b_in_HSE06_percent": 3}}}, "about_the_shells": "No symmetry was imposed on the runs. The approximate point group has those of the crystal's operations that keep the nearby atoms within 0.07 Å (0.2 Å in a flexible network, if its bonds match), and the main spins and their couplings within 15%, in HSE06 or on a mesh if one was run. Spins and tensors are averaged over it, since the supercell and its k-point often have less symmetry than the defect. Where they split like nuclei by more than that, the group found is too low. A shell is the nuclei of one element that lie about as far from the defect's middle and whose principal values match within about 5% of the largest, by symmetry or by chance. Its values are their mean, and its place, neighbours and axis are those of one of them. Only the defect's own atoms, those with the most spin and the most strongly coupled are given, and none that lies nearly as close to the defect's image in the next cell. The values are for one frozen structure, whose spin can be gathered on fewer atoms than ESR finds. A real centre that hops or tunnels between like distortions shows their average, and one on another of the host's sites may differ.", "approximate_point_group": "Cs", "shells": [{"nucleus": "¹¹⁵In", "count": 1, "role": "the defect's own and the one with the most spin in HSE06", "place_Å": "0.00 -0.87 0.30", "neighbours": "3 N at 2.10 to 2.11 Å", "spin_on_each_atom": {"HSE06": 0.249, "DD-PBE0": 0.24, "r²SCAN": 0.232, "PBEsol": 0.215, "PBEsol on the mesh": 0.213}, "spin_in_its_sphere_in_HSE06": {"s": 0.028, "p": 0.087, "d": 0.007}, "isotropic_a_MHz": {"HSE06": 712, "DD-PBE0": 677, "r²SCAN": 635, "PBEsol": 656, "PBEsol on the mesh": 621}, "axial_b_MHz": {"HSE06": 95.4, "DD-PBE0": 93.3, "r²SCAN": 90.3, "PBEsol": 84.0, "PBEsol on the mesh": 84.8}, "principal_values_in_HSE06_MHz": [903, 617, 616], "axis_of_b_in_HSE06": "0.00 0.95 -0.31", "quadrupole_coupling_eQVzz/h_MHz": {"HSE06": 389, "DD-PBE0": 389, "r²SCAN": 368, "PBEsol": 383, "PBEsol on the mesh": 362}, "η_in_HSE06": 0.1}, {"nucleus": "⁶⁹Ga", "count": 1, "place_Å": "0.00 0.86 -2.60", "from_the_nearest_atom_with_the_most_spin_Å": 3.38, "neighbours": "3 N at 1.88 Å", "spin_on_each_atom": {"HSE06": 0.084, "DD-PBE0": 0.083, "r²SCAN": 0.076, "PBEsol": 0.079, "PBEsol on the mesh": 0.077}, "spin_in_its_sphere_in_HSE06": {"s": -0.002, "p": 0.015, "d": 0.006}, "isotropic_a_MHz": {"HSE06": -43.8, "DD-PBE0": -40.0, "r²SCAN": -42.7, "PBEsol": -17.8, "PBEsol on the mesh": -16.8}, "axial_b_MHz": {"HSE06": 12.2, "DD-PBE0": 12.3, "r²SCAN": 12.1, "PBEsol": 12.5, "PBEsol on the mesh": 12.6}, "principal_values_in_HSE06_MHz": [-56.1, -56.0, -19.4], "axis_of_b_in_HSE06": "0.00 0.03 1.00", "quadrupole_coupling_eQVzz/h_MHz": {"HSE06": 97.4, "DD-PBE0": 96.7, "r²SCAN": 94.6, "PBEsol": 93.1, "PBEsol on the mesh": 92.6}, "η_in_HSE06": 0.01}, {"nucleus": "⁶⁹Ga", "count": 2, "caution": "Some of these results are doubtful; see the notes after them.", "place_Å": "1.81 1.91 0.44", "from_the_nearest_atom_with_the_most_spin_Å": 3.32, "neighbours": "3 N at 1.88 to 1.89 Å", "spin_on_each_atom": {"HSE06": 0.118, "DD-PBE0": 0.116, "r²SCAN": 0.111, "PBEsol": 0.108, "PBEsol on the mesh": 0.107}, "spin_in_its_sphere_in_HSE06": {"p": 0.026, "d": 0.007}, "isotropic_a_MHz": {"PBEsol": 17.8, "PBEsol on the mesh": 5.39}, "axial_b_MHz": {"HSE06": 19.5, "DD-PBE0": 19.5, "r²SCAN": 19.8, "PBEsol": 19.1, "PBEsol on the mesh": 19.5}, "principal_values_in_HSE06_MHz": [-35.7, -35.4, 23.0], "axis_of_b_in_HSE06": "0.83 0.46 0.32", "quadrupole_coupling_eQVzz/h_MHz": {"HSE06": 90.7, "DD-PBE0": 89.8, "r²SCAN": 87.0, "PBEsol": 86.1, "PBEsol on the mesh": 85.1}, "η_in_HSE06": 0.03, "notes_on_the_results": {"caution": ["Between the one k-point and the mesh, PBEsol differs by over a third in this shell's largest hyperfine coupling, so every method is rough there."]}}, {"nucleus": "⁶⁹Ga", "count": 1, "caution": "Some of these results are doubtful; see the notes after them.", "place_Å": "0.00 0.89 2.99", "from_the_nearest_atom_with_the_most_spin_Å": 3.22, "neighbours": "4 N at 1.92 to 1.95 Å", "spin_on_each_atom": {"HSE06": 0.002, "DD-PBE0": 0.002, "r²SCAN": 0.001, "PBEsol": 0.003, "PBEsol on the mesh": 0.003}, "spin_in_its_sphere_in_HSE06": {"s": 0.001, "p": -0.001}, "isotropic_a_MHz": {"HSE06": 23.0, "DD-PBE0": 23.4, "r²SCAN": 23.2, "PBEsol": 22.2, "PBEsol on the mesh": 44.9}, "axial_b_MHz": {"HSE06": 0.89, "DD-PBE0": 0.93, "r²SCAN": 0.92, "PBEsol": 1.1, "PBEsol on the mesh": 0.97}, "principal_values_in_HSE06_MHz": [24.8, 22.3, 22.0], "axis_of_b_in_HSE06": "0.00 -0.04 1.00", "quadrupole_coupling_eQVzz/h_MHz": {"HSE06": 9.35, "DD-PBE0": 9.27, "r²SCAN": 9.03, "PBEsol": 8.91, "PBEsol on the mesh": 8.93}, "η_in_HSE06": 0.65, "notes_on_the_results": {"caution": ["Between the one k-point and the mesh, PBEsol differs by over a third in this shell's largest hyperfine coupling, so every method is rough there."]}}, {"nucleus": "⁶⁹Ga", "count": 1, "caution": "Some of these results are doubtful; see the notes after them.", "place_Å": "0.00 -1.00 -4.89", "from_the_nearest_atom_with_the_most_spin_Å": 5.19, "neighbours": "4 N at 1.92 to 2.01 Å", "spin_on_each_atom": {"HSE06": 0.003, "DD-PBE0": 0.004, "r²SCAN": 0.004, "PBEsol": 0.004, "PBEsol on the mesh": 0.003}, "spin_in_its_sphere_in_HSE06": {"s": 0.001, "p": 0.002, "d": 0.001}, "isotropic_a_MHz": {"HSE06": 17.5, "DD-PBE0": 19.1, "r²SCAN": 20.6, "PBEsol": 25.8, "PBEsol on the mesh": 3.27}, "axial_b_MHz": {"HSE06": 1.56, "DD-PBE0": 1.61, "r²SCAN": 1.71, "PBEsol": 1.67, "PBEsol on the mesh": 1.82}, "principal_values_in_HSE06_MHz": [20.7, 16.1, 15.9], "axis_of_b_in_HSE06": "0.00 -0.13 0.99", "quadrupole_coupling_eQVzz/h_MHz": {"HSE06": 19.8, "DD-PBE0": 19.6, "r²SCAN": 19.4, "PBEsol": 19.0, "PBEsol on the mesh": 18.7}, "η_in_HSE06": 0.47, "notes_on_the_results": {"caution": ["Between the one k-point and the mesh, PBEsol differs by over a third in this shell's largest hyperfine coupling, so every method is rough there."]}}, {"nucleus": "⁶⁹Ga", "count": 2, "caution": "Some of these results are doubtful; see the notes after them.", "place_Å": "1.61 -3.74 0.34", "from_the_nearest_atom_with_the_most_spin_Å": 3.29, "neighbours": "4 N at 1.94 to 1.95 Å", "spin_on_each_atom": {"HSE06": 0.004, "DD-PBE0": 0.004, "r²SCAN": 0.004, "PBEsol": 0.004, "PBEsol on the mesh": 0.004}, "spin_in_its_sphere_in_HSE06": {"s": 0.001, "p": 0.002, "d": 0.001}, "isotropic_a_MHz": {"HSE06": 16.9, "DD-PBE0": 18.1, "r²SCAN": 17.8, "PBEsol": 22.4, "PBEsol on the mesh": 2.11}, "axial_b_MHz": {"HSE06": 1.7, "DD-PBE0": 1.76, "r²SCAN": 1.81, "PBEsol": 1.87, "PBEsol on the mesh": 2.01}, "principal_values_in_HSE06_MHz": [20.2, 15.4, 14.9], "axis_of_b_in_HSE06": "0.11 0.94 -0.33", "quadrupole_coupling_eQVzz/h_MHz": {"HSE06": 5.34, "DD-PBE0": 5.34, "r²SCAN": 5.14, "PBEsol": 5.31, "PBEsol on the mesh": 5.04}, "η_in_HSE06": 0.96, "notes_on_the_results": {"caution": ["Between the one k-point and the mesh, PBEsol differs by over a third in this shell's largest hyperfine coupling, so every method is rough there."]}}, {"nucleus": "⁶⁹Ga", "count": 2, "caution": "Some of these results are doubtful; see the notes after them.", "place_Å": "-3.21 4.58 0.35", "from_the_nearest_atom_with_the_most_spin_Å": 6.33, "neighbours": "4 N at 1.92 to 1.99 Å", "spin_on_each_atom": {"HSE06": 0.002, "DD-PBE0": 0.002, "r²SCAN": 0.003, "PBEsol": 0.003, "PBEsol on the mesh": 0.002}, "spin_in_its_sphere_in_HSE06": {"s": 0.001, "p": 0.001, "d": 0.001}, "isotropic_a_MHz": {"HSE06": 14.8, "DD-PBE0": 16.1, "r²SCAN": 17.0, "PBEsol": 21.1, "PBEsol on the mesh": 2.65}, "axial_b_MHz": {"HSE06": 0.96, "DD-PBE0": 1.01, "r²SCAN": 1.13, "PBEsol": 1.07, "PBEsol on the mesh": 1.12}, "principal_values_in_HSE06_MHz": [16.7, 14.0, 13.7], "axis_of_b_in_HSE06": "0.88 -0.38 -0.29", "quadrupole_coupling_eQVzz/h_MHz": {"HSE06": 14.8, "DD-PBE0": 14.7, "r²SCAN": 14.4, "PBEsol": 14.3, "PBEsol on the mesh": 14.0}, "η_in_HSE06": 0.49, "notes_on_the_results": {"caution": ["Between the one k-point and the mesh, PBEsol differs by over a third in this shell's largest hyperfine coupling, so every method is rough there."]}}, {"nucleus": "¹⁴N", "count": 1, "place_Å": "0.00 -0.94 2.40", "from_the_nearest_atom_with_the_most_spin_Å": 2.11, "neighbours": "3 Ga at 1.92 to 1.95 Å and 1 In at 2.11 Å", "spin_on_each_atom": {"HSE06": 0.05, "DD-PBE0": 0.05, "r²SCAN": 0.051, "PBEsol": 0.049, "PBEsol on the mesh": 0.05}, "spin_in_its_sphere_in_HSE06": {"s": 0.002, "p": 0.035}, "isotropic_a_MHz": {"HSE06": 5.04, "DD-PBE0": 4.7, "r²SCAN": 5.8, "PBEsol": 4.13, "PBEsol on the mesh": 2.19}, "core's_part_of_a_in_HSE06_MHz": -2.58, "axial_b_MHz": {"HSE06": 2.68, "DD-PBE0": 2.68, "r²SCAN": 2.73, "PBEsol": 2.48, "PBEsol on the mesh": 2.54}, "principal_values_in_HSE06_MHz": [10.4, 2.37, 2.35], "axis_of_b_in_HSE06": "0.00 -0.46 0.89", "quadrupole_coupling_eQVzz/h_MHz": {"HSE06": 0.74, "DD-PBE0": 0.73, "r²SCAN": 0.7, "PBEsol": 0.71, "PBEsol on the mesh": 0.64}, "η_in_HSE06": 0.11}], "agreement_between_methods": {"about": "Each is against HSE06. The overlap is 1 − Σ|s − s′|/Σ(|s| + |s′|) over all atoms, and is 1 where their spins are the same. The counts and the mean are over the shells above that have a principal value of 5 MHz or more in HSE06, and the mean is of the changes' sizes, in the principal value whose axis lies nearest to that of HSE06's largest.", "DD-PBE0": {"overlap_of_the_atoms'_spins": 0.99, "shells_with_the_same_sign_of_a": "8 of 8", "same_strongest_shell": true, "mean_change_in_the_largest_principal_value_percent": 6}, "r²SCAN": {"overlap_of_the_atoms'_spins": 0.96, "shells_with_the_same_sign_of_a": "8 of 8", "same_strongest_shell": true, "mean_change_in_the_largest_principal_value_percent": 8}, "PBEsol": {"overlap_of_the_atoms'_spins": 0.94, "shells_with_the_same_sign_of_a": "7 of 8", "same_strongest_shell": true, "mean_change_in_the_largest_principal_value_percent": 34}}, "host_crystal": {"space_group": "P6_3mc", "primitive_cell_Å": ["3.1839 0.0000 0.0000", "-1.5920 2.7574 0.0000", "0.0000 0.0000 5.1846"], "supercell_matrix": [[3, -1, 1], [-2, -3, 2], [1, -2, -2]], "nearest_image_Å": 12.6}, "run_times": ["a rough start in PBEsol or PBEsol+U, an HSE06 relaxation, and the couplings in HSE06 and then in the three other methods, and in PBEsol on a mesh, in VASP (155 atoms): 9,028 s on 32 vCPUs (AMD EPYC)."]}